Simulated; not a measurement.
{"formula": "Pd7SnBi2As2", "space_group": "I4/mmm", "property": "plasma frequency and Fermi velocity", "method": {"name": "r²SCAN", "program": "The DFT code and BoltzTraP2 26.3.1", "known_error": "In our tests on 28 metals, its plasma frequencies missed the measured ones by 13% in the median and were mostly too high, most of all in the magnets Fe and FeSn, at 1.7 and 2.6 times the measured."}, "notes": ["BoltzTraP2 interpolated the bands from 15313 irreducible k-points. The sums over the Fermi surface are at 300 K, without spin–orbit coupling. The plasma frequency is Drude's, unscreened. All electrons are taken to have one mean free path λ, which isn't calculated. Correlations that make electrons heavier are left out."], "caution": "The crystal's structure or ground state is in some doubt; see the notes after the results.", "structure": {"cell": {"a": 3.962, "c": 30.426}, "sites": [["Pd", "2a", 0, 0, 0], ["Pd", "4e", 0, 0, 0.1956], ["Pd", "8g", 0, 0.5, 0.0679], ["Sn", "2b", 0, 0, 0.5], ["Bi", "4e", 0, 0, 0.2877], ["As", "4e", 0, 0, 0.1157]], "relaxed_in": "r²SCAN", "starting_structure": "a calculated one from the Alexandria database"}, "values": {"plasma_frequency_eV": 4.35, "rms_fermi_velocity_1e5_m_per_s": 6.95, "resistivity_times_mean_free_path_1e-16_ohm_m2": 19.5, "lowest_plasma_frequency_eV": 1.59, "highest_plasma_frequency_eV": 5.21, "resistivity_times_mean_free_path_along_best_axis_1e-16_ohm_m2": 13.8, "resistivity_times_mean_free_path_along_worst_axis_1e-16_ohm_m2": 107}, "ground_state": {"method": "r²SCAN", "program": "dft", "energy_above_hull_meV_per_atom": 34, "magnetic_order": "none"}, "notes_on_the_results": {"notes": ["The plasma frequency is 5.21 eV in the ab plane and 1.59 along c, with a root mean square of 4.35. On their own k-mesh, these sums have 0.30 states per eV and atom at the Fermi level.", "The resistivity times λ is 13.8 × 10⁻¹⁶ Ω m² in the ab plane and 107 along c, with a harmonic mean of 19.5.", "The remaining notes are on the crystal's structure and ground state.", "The crystal's relaxation moved far from the starting structure.", "The crystal's relaxation began in space group C2/m with 12 atoms in the primitive cell, and ended within 0.03 Å of the higher symmetry of space group I4/mmm."]}, "run_times": {"this_property": ["r²SCAN single point with band energies, 36 runs (12 atoms, 192 k-points): from 21 s (bands at 320 k-points) to 2.1 min (bands at 850 k-points) on 16 vCPUs, summing to 37 min.", "BoltzTraP2, band interpolation and Boltzmann transport, 4 runs (12 atoms, 12 bands): from 3 s (113 irreducible k-points) to 31 s (1,944 irreducible k-points) on 4 vCPUs (AMD EPYC), summing to 44 s.", "BoltzTraP2, band interpolation and Boltzmann transport, 2 runs (12 atoms, 12 bands): 72 s (5,429 irreducible k-points) and 11 min (15,313 irreducible k-points) on 32 vCPUs.", "Together these used 16 vCPU-hours."]}}